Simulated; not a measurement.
{"subject": "A step of wet etching: the Si–O bond of Si(OH)₂–O in the ring Si(OH)₂O(SiH₂O)₄, attacked in water by H₃O⁺ (hydrolysis), with 3 further water molecules", "context": "The cluster is a free molecule that stands for one site of SiO₂, with no lattice to hold it. The etchant is met in acid baths. Clusters and etchants are crossed systematically, so this needn't be a workable etch, and one step's rate isn't a film's etch rate.", "cluster_smiles": "O[Si:1]1(O)O[SiH2]O[SiH2]O[SiH2]O[SiH2][O:2]1", "etchant_smiles": "[OH3+:3]", "numbered_atoms": "1 is the centre, 2 leaves it, and 3 or an atom like it attacks. Protons on N, O, S and halogens are free to move, so the names are of the starting forms.", "total_charge": 1, "method": {"search": "A learned potential (OrbMol-v2), with a correction for the solvent that we fitted to DFT, searched at random for the complexes, intermediates and saddles, with protons passing directly or by way of the other molecules. It kept only paths on which the named etchant breaks the named bond, though a water may bind the centre too, and which leave the cluster's other bonds whole. So an attack by another of the molecules, on another bond or on a capping group may be faster. Most of that search ran on a quicker network that we taught to copy the potential, which then refined the lowest. All structures are closed shells, so no path by way of radicals, or of the solid's own electrons and holes, was searched.", "structures_and_vibrations": "B3LYP-D4 in PySCF, in a C-PCM continuum of water with SMD's radii (but at least 2 Å for metals), then converged the lowest candidates, followed each saddle downhill to both its ends by relaxations in short steps, and gave the vibrations, by differences of its forces. Its basis is def2-SVP on H to F, and def2-TZVP on heavier atoms without the main groups' f functions, with diffuse functions on N, chalcogens and halogens. Every structure, vibration and energy here is from DFT or beyond. ", "energies": "Final energies are single points by PySCF, in the def2-TZVPD basis with density fitting, in SMD's continuum of water at 25 °C, with SMD18's radii for Br and I and at least 2 Å for each metal. Elements past Kr have def2's scalar-relativistic core potentials, and there is no other relativity, no spin–orbit coupling and no counterpoise correction. The second continuum is C-PCM, with 1.2 times the van der Waals radii (1.32 Å for H, and at least 2.4 Å for metals) and no surface tensions. The values in a vacuum are on the same structures. There most ions with two or more negative charges don't bind their last electrons, which only the basis holds in. CCSD(T) is a composite estimate of its basis limit in a vacuum, with ωB97M-V's solvation energy added: Hartree–Fock in quadruple zeta, MP2's correlation extrapolated from triple and quadruple zeta (both by PySCF), and Psi4's DLPNO-CCSD(T) less its local MP2 in triple zeta, with its normal cut-offs, but for a tight one on pairs and looser ones on triples. The bases are jun-cc-pV(n+d)Z for H, B to F and Al to Cl, cc-pwCVnZ for the d block, and aug-cc-pwCVnZ less its highest diffuse shell for the heavier p block, with core potentials from Cu on. The d block's outer cores and the heavier p block's d shells are correlated, and other cores are frozen. On 14 small reactions of ours, the local approximation was 0.014 eV (0.6% of their mean size) from canonical CCSD(T) on average, and at most 0.04 eV (3%), and bound every complex a little too weakly.", "charges_and_bond_orders": "Charges, Wiberg's bond orders (both in intrinsic atomic orbitals) and frontier levels are ωB97M-V's in SMD. Atoms are numbered by their lines in that point's own structure, and angles are in degrees.", "free_energies": "A free energy adds to each method's energy the zero-point and thermal terms of a rigid rotor and harmonic oscillator, with Grimme's free-rotor entropy for soft modes, at 1 mol/L. Each state is the lowest arrangement that was found for it, with no symmetry number or entropy of conformers, so values are for one bond. Changes of conformer and of hydrogen bonds, the moves of protons away from an intermediate's centre or within the reactants' and products' complexes, and a metal's uptake of water are all taken to be fast.", "barriers_and_rates": "The barrier is the largest rise in free energy along the path, from the separate reactants, their complex, or any intermediate that is reached before that rise's top. B3LYP-D4, with estimated thermal terms, judges which minima off the path are so reached. But where such a minimum seemed deep enough to raise the barrier, and its way in lay within about 30 kJ/mol of that top, ωB97M-V at 25 °C settles it for all methods. Every method's barrier is along the path that is lowest by ωB97M-V, which needn't be its own lowest. Rates are Eyring's, with no tunnelling or recrossing. The continuum is that of pure water at 25 °C at every temperature, which is a rough stand-in for a hot or concentrated bath, and its own entropy is counted in the energy. Bringing molecules together costs a gas's entropy here, so a barrier from the separate reactants probably grows too fast with temperature, by roughly 15 kJ/mol in 100 K, and these rates give no reliable activation energy."}, "known_errors": "These calculations missed their check against measurements, in every method. On 31 measured rates of molecules in water, ωB97M-V's barriers are 13 kJ/mol (17%) off on average, which is over a hundredfold in rate. It orders 49 of 53 clearly different pairs of molecules' rates rightly, but its differences are about as far off as the measured ones are large. Against 19 etch rates of Si, Ge and their compounds, each taken as one site's barrier, it's 27 kJ/mol (30%) off, and orders only 16 of 21 clear pairs rightly, so it doesn't predict selectivities. Its 22 activation energies are 30 kJ/mol (51%) too low on average. No molecule tested an oxidation, fluoride's attack on Si, or any bond of Si or Ge but Si–O, and nothing tested HfO₂, ZrO₂, a low-k film or any III–V compound but AlN. For Si–O bonds, ωB97M-V's barriers are 13 kJ/mol (19%) too high on average for four methylsiloxanes with H₃O⁺ and OH⁻, but 30 (30%) too low against six etch rates of silica. H₃O⁺ has to stay beside the bond, and one of its own few waters attacks, so its barrier is probably higher than in a bath. Water's own path also runs in such a bath, so a barrier above water's doesn't mean that this etchant slows the step. In our own tests, three new searches in place of the one, with an earlier and less thorough way of following them up, moved 102 barriers by 4 kJ/mol (6%) on average, 13 of them by over 10, and by at most 26. Converging and vibrating the structures again in a triple-zeta basis on every atom moved 21 smaller cases' barriers by 1.2 kJ/mol (1.4%) on average, and by at most 4. The forces leave out the grid's response. Adding it, on a finer grid, moved 34 structures' free energies by 0.3 kJ/mol on average (0.4% of a typical barrier), and by at most 3.", "separate_reactants": {"about": "The zero of every level is the cluster alone at 1 mol/L, and the etchant together with its waters at 1 mol/L, each in the continuum.", "cluster": {"centre": "Si2", "centre's_charge": 1.96, "centre's_neighbours": [{"atoms": "Si2–O12", "group": "O(Si), which leaves", "length_ang": 1.628, "bond_order": 0.71, "charge": -1.02, "hydrogen_bonds_accepted": 0}, {"atoms": "Si2–O1", "group": "OH", "length_ang": 1.634, "bond_order": 0.75, "charge": -0.91, "hydrogen_bonds_accepted": 0, "angle_from_the_leaving_atom": 110}, {"atoms": "Si2–O3", "group": "OH", "length_ang": 1.625, "bond_order": 0.77, "charge": -0.91, "hydrogen_bonds_accepted": 0, "angle_from_the_leaving_atom": 111}, {"atoms": "Si2–O4", "group": "O(Si)", "length_ang": 1.622, "bond_order": 0.71, "charge": -1.02, "hydrogen_bonds_accepted": 0, "angle_from_the_leaving_atom": 109}], "highest_filled_eV": -10.848, "lowest_empty_eV": 0.76}, "etchant_with_its_waters": {"molecules": "H₃O⁺ + 3 H₂O", "highest_filled_eV": -12.24, "imaginary_modes_counted_as_real_per_cm": ["30i"]}}, "mechanism": "associative: the centre takes a new group, and the bond breaks afterwards", "lowest_path_found": [{"point": "the reactants' complex", "molecules": "Si₅H₁₀O₇ + H₃O⁺ + 3 H₂O", "energy_without_thermal_terms_by_ωB97M-V_kJ_per_mol": -43.2, "centre": "Si2", "centre's_charge": 1.95, "centre's_neighbours": [{"atoms": "Si2–O12", "group": "O(Si), which leaves", "length_ang": 1.62, "bond_order": 0.71, "charge": -1.01, "hydrogen_bonds_accepted": 0}, {"atoms": "Si2–O1", "group": "OH", "length_ang": 1.62, "bond_order": 0.79, "charge": -0.92, "hydrogen_bonds_accepted": 0, "angle_from_the_leaving_atom": 113}, {"atoms": "Si2–O3", "group": "OH", "length_ang": 1.641, "bond_order": 0.73, "charge": -0.88, "hydrogen_bonds_accepted": 1, "angle_from_the_leaving_atom": 103}, {"atoms": "Si2–O4", "group": "O(Si)", "length_ang": 1.624, "bond_order": 0.73, "charge": -1.01, "hydrogen_bonds_accepted": 0, "angle_from_the_leaving_atom": 111}]}, {"point": "saddle 1", "what": "Between the two ends of its descents, Si2–O14 forms.", "unstable_mode_per_cm": "98i", "that_mode_mostly_changes": ["Si2–O14"], "free_energy_at_25_C_kJ_per_mol": {"ωB97M-V": 76.4, "PBE0-D3(BJ)": 75.3, "r²SCAN-D4": 72.5, "LC-ωPBE-D3(BJ)": 77.5, "ωB97M-V in C-PCM": 81.0}, "energy_without_thermal_terms_by_ωB97M-V_kJ_per_mol": 1.0, "centre": "Si2", "centre's_charge": 1.91, "centre's_neighbours": [{"atoms": "Si2–O12", "group": "O(Si), which leaves", "length_ang": 1.675, "bond_order": 0.65, "charge": -1.02, "hydrogen_bonds_accepted": 0}, {"atoms": "Si2–O1", "group": "OH", "length_ang": 1.669, "bond_order": 0.68, "charge": -0.84, "hydrogen_bonds_accepted": 1, "angle_from_the_leaving_atom": 98}, {"atoms": "Si2–O3", "group": "OH", "length_ang": 1.647, "bond_order": 0.76, "charge": -0.9, "hydrogen_bonds_accepted": 0, "angle_from_the_leaving_atom": 99}, {"atoms": "Si2–O4", "group": "O(Si)", "length_ang": 1.635, "bond_order": 0.69, "charge": -1.01, "hydrogen_bonds_accepted": 0, "angle_from_the_leaving_atom": 102}, {"atoms": "Si2–O14", "group": "OH₂", "length_ang": 2.222, "bond_order": 0.23, "charge": -0.72, "hydrogen_bonds_accepted": 0, "angle_from_the_leaving_atom": 174}]}, {"point": "intermediate 1", "what": "an adduct", "molecules": "Si₅H₁₂O₈ + H₃O⁺ + 2 H₂O", "free_energy_at_25_C_kJ_per_mol": {"ωB97M-V": 76.0, "PBE0-D3(BJ)": 76.9, "r²SCAN-D4": 72.7, "LC-ωPBE-D3(BJ)": 76.8, "ωB97M-V in C-PCM": 84.6}, "energy_without_thermal_terms_by_ωB97M-V_kJ_per_mol": -6.4, "centre": "Si2", "centre's_charge": 1.89, "centre's_neighbours": [{"atoms": "Si2–O12", "group": "O(Si), which leaves", "length_ang": 1.654, "bond_order": 0.67, "charge": -1.01, "hydrogen_bonds_accepted": 0}, {"atoms": "Si2–O1", "group": "OH", "length_ang": 1.689, "bond_order": 0.65, "charge": -0.83, "hydrogen_bonds_accepted": 1, "angle_from_the_leaving_atom": 118}, {"atoms": "Si2–O3", "group": "OH", "length_ang": 1.65, "bond_order": 0.75, "charge": -0.9, "hydrogen_bonds_accepted": 0, "angle_from_the_leaving_atom": 120}, {"atoms": "Si2–O4", "group": "O(Si)", "length_ang": 1.696, "bond_order": 0.6, "charge": -1.03, "hydrogen_bonds_accepted": 0, "angle_from_the_leaving_atom": 97}, {"atoms": "Si2–O15", "group": "OH₂", "length_ang": 2.008, "bond_order": 0.34, "charge": -0.7, "hydrogen_bonds_accepted": 0, "angle_from_the_leaving_atom": 83}]}, {"point": "saddle 2", "what": "Between the two ends of its descents, H27 moves from O15 to O12.", "unstable_mode_per_cm": "462i", "that_mode_mostly_changes": ["O15–H27", "O12–H27"], "free_energy_at_25_C_kJ_per_mol": {"ωB97M-V": 86.2, "PBE0-D3(BJ)": 86.3, "r²SCAN-D4": 82.3, "LC-ωPBE-D3(BJ)": 84.2, "ωB97M-V in C-PCM": 91.8}, "energy_without_thermal_terms_by_ωB97M-V_kJ_per_mol": 12.5, "centre": "Si2", "centre's_charge": 1.88, "centre's_neighbours": [{"atoms": "Si2–O12", "group": "OH(Si), which leaves", "length_ang": 1.849, "bond_order": 0.45, "charge": -0.89, "hydrogen_bonds_accepted": 0}, {"atoms": "Si2–O1", "group": "OH", "length_ang": 1.635, "bond_order": 0.77, "charge": -0.92, "hydrogen_bonds_accepted": 0, "angle_from_the_leaving_atom": 95}, {"atoms": "Si2–O3", "group": "OH", "length_ang": 1.65, "bond_order": 0.75, "charge": -0.9, "hydrogen_bonds_accepted": 0, "angle_from_the_leaving_atom": 92}, {"atoms": "Si2–O4", "group": "O(Si)", "length_ang": 1.646, "bond_order": 0.67, "charge": -1.01, "hydrogen_bonds_accepted": 0, "angle_from_the_leaving_atom": 90}, {"atoms": "Si2–O14", "group": "OH₂", "length_ang": 1.9, "bond_order": 0.39, "charge": -0.69, "hydrogen_bonds_accepted": 0, "angle_from_the_leaving_atom": 177}], "other_changing_bonds": [{"atoms": "O12–H27", "length_ang": 1.178, "bond_order": 0.44}, {"atoms": "O15–H27", "length_ang": 1.242, "bond_order": 0.38}]}, {"point": "intermediate 2", "what": "an adduct", "molecules": "Si₅H₁₃O₈⁺ + 3 H₂O", "free_energy_at_25_C_kJ_per_mol": {"ωB97M-V": 83.0, "PBE0-D3(BJ)": 85.1, "r²SCAN-D4": 81.7, "LC-ωPBE-D3(BJ)": 83.7, "ωB97M-V in C-PCM": 83.9}, "energy_without_thermal_terms_by_ωB97M-V_kJ_per_mol": 6.7, "centre": "Si2", "centre's_charge": 1.89, "centre's_neighbours": [{"atoms": "Si2–O12", "group": "OH(Si), which leaves", "length_ang": 1.917, "bond_order": 0.38, "charge": -0.84, "hydrogen_bonds_accepted": 0}, {"atoms": "Si2–O1", "group": "OH", "length_ang": 1.637, "bond_order": 0.75, "charge": -0.9, "hydrogen_bonds_accepted": 0, "angle_from_the_leaving_atom": 86}, {"atoms": "Si2–O3", "group": "OH", "length_ang": 1.645, "bond_order": 0.76, "charge": -0.9, "hydrogen_bonds_accepted": 0, "angle_from_the_leaving_atom": 90}, {"atoms": "Si2–O4", "group": "O(Si)", "length_ang": 1.634, "bond_order": 0.69, "charge": -1.01, "hydrogen_bonds_accepted": 0, "angle_from_the_leaving_atom": 91}, {"atoms": "Si2–O14", "group": "OH₂", "length_ang": 1.851, "bond_order": 0.43, "charge": -0.7, "hydrogen_bonds_accepted": 0, "angle_from_the_leaving_atom": 177}]}, {"point": "saddle 3", "what": "Between the two ends of its descents, Si2–O12 breaks, H30 moves from O14 to O15 and H34 moves from O16 to O14.", "unstable_mode_per_cm": "532i", "that_mode_mostly_changes": ["O14–H34", "O16–H34"], "free_energy_at_25_C_kJ_per_mol": {"ωB97M-V": 87.4, "PBE0-D3(BJ)": 83.9, "r²SCAN-D4": 80.4, "LC-ωPBE-D3(BJ)": 83.4, "ωB97M-V in C-PCM": 94.5}, "energy_without_thermal_terms_by_ωB97M-V_kJ_per_mol": 16.8, "centre": "Si2", "centre's_charge": 1.9, "centre's_neighbours": [{"atoms": "Si2–O12", "group": "OH(Si), which leaves", "length_ang": 2.004, "bond_order": 0.34, "charge": -0.84, "hydrogen_bonds_accepted": 0}, {"atoms": "Si2–O1", "group": "OH", "length_ang": 1.656, "bond_order": 0.72, "charge": -0.87, "hydrogen_bonds_accepted": 1, "angle_from_the_leaving_atom": 88}, {"atoms": "Si2–O3", "group": "OH", "length_ang": 1.643, "bond_order": 0.76, "charge": -0.9, "hydrogen_bonds_accepted": 0, "angle_from_the_leaving_atom": 89}, {"atoms": "Si2–O4", "group": "O(Si)", "length_ang": 1.639, "bond_order": 0.68, "charge": -1.01, "hydrogen_bonds_accepted": 0, "angle_from_the_leaving_atom": 84}, {"atoms": "Si2–O16", "group": "OH₂", "length_ang": 1.769, "bond_order": 0.52, "charge": -0.76, "hydrogen_bonds_accepted": 0, "angle_from_the_leaving_atom": 178}], "other_changing_bonds": [{"atoms": "O14–H34", "length_ang": 1.224, "bond_order": 0.4}, {"atoms": "O15–H30", "length_ang": 1.616, "bond_order": 0.15}, {"atoms": "O16–H34", "length_ang": 1.192, "bond_order": 0.43}]}, {"point": "the products' complex", "molecules": "Si₅H₁₂O₈ + H₃O⁺ + 2 H₂O", "energy_without_thermal_terms_by_ωB97M-V_kJ_per_mol": -24.9, "centre": "Si2", "centre's_charge": 1.96, "centre's_neighbours": [{"atoms": "Si2–O12", "group": "OH(Si), which leaves", "length_ang": 3.743, "bond_order": 0, "charge": -0.88, "hydrogen_bonds_accepted": 1}, {"atoms": "Si2–O1", "group": "OH", "length_ang": 1.631, "bond_order": 0.76, "charge": -0.91, "hydrogen_bonds_accepted": 0}, {"atoms": "Si2–O3", "group": "OH", "length_ang": 1.645, "bond_order": 0.71, "charge": -0.88, "hydrogen_bonds_accepted": 1}, {"atoms": "Si2–O4", "group": "O(Si)", "length_ang": 1.624, "bond_order": 0.71, "charge": -1.02, "hydrogen_bonds_accepted": 0}, {"atoms": "Si2–O14", "group": "OH", "length_ang": 1.624, "bond_order": 0.78, "charge": -0.92, "hydrogen_bonds_accepted": 0}]}], "barrier": {"range_over_the_methods_kJ_per_mol": 12.2, "that_range_as_percent_of_ωB97M-V's_barrier": 14, "by_ωB97M-V_it_runs": "from the separate reactants to saddle 3", "its_parts_by_ωB97M-V_kJ_per_mol": {"energy_in_a_vacuum": -13.6, "the_continuum": 30.3, "zero_point_energy": 7.0, "thermal_enthalpy": -5.9, "minus_T_times_entropy": 69.5}, "the_same_rise_by_the_structures'_B3LYP-D4_kJ_per_mol": 93.0}, "rates": [{"celsius": 25, "barrier_by_ωB97M-V_kJ_per_mol": 87.4, "log10_of_the_rate_per_second_with_1_mol_per_L_of_etchant": {"ωB97M-V": -2.5, "PBE0-D3(BJ)": -2.3, "r²SCAN-D4": -1.6, "LC-ωPBE-D3(BJ)": -2.0, "ωB97M-V in C-PCM": -3.8}, "log10_of_the_dilute_rate_constant_from_the_separate_reactants_by_ωB97M-V_L_per_mol_s": -2.5}, {"celsius": 80, "barrier_by_ωB97M-V_kJ_per_mol": 99.6, "log10_of_the_rate_per_second_with_1_mol_per_L_of_etchant": {"ωB97M-V": -1.9, "PBE0-D3(BJ)": -1.7, "r²SCAN-D4": -1.1, "LC-ωPBE-D3(BJ)": -1.4, "ωB97M-V in C-PCM": -2.9}}, {"celsius": 160, "barrier_by_ωB97M-V_kJ_per_mol": 117.2, "log10_of_the_rate_per_second_with_1_mol_per_L_of_etchant": {"ωB97M-V": -1.2, "PBE0-D3(BJ)": -1.0, "r²SCAN-D4": -0.6, "LC-ωPBE-D3(BJ)": -0.8, "ωB97M-V in C-PCM": -2.0}}], "net_reaction": {"about": "That bond's reaction with the neutral reagent, between separate molecules in the continuum with no explicit water, each at 1 mol/L but for water, which is pure. Against eight measured equilibria, ωB97M-V's net reactions are 28 kJ/mol (109%) too favourable for the four in which HF replaces a borate's OH, and 6 (47%) off on average for the rest.", "smiles": "O + O[Si]1(O)O[SiH2]O[SiH2]O[SiH2]O[SiH2]O1 >> O[SiH2]O[SiH2]O[SiH2]O[SiH2]O[Si](O)(O)O", "free_energy_at_25_C_kJ_per_mol": {"ωB97M-V": 24.7, "PBE0-D3(BJ)": 22.2, "r²SCAN-D4": 21.4, "LC-ωPBE-D3(BJ)": 25.4, "CCSD(T)": 28.8, "ωB97M-V in C-PCM": 24.4}, "energy_without_thermal_terms_by_ωB97M-V_kJ_per_mol": -6.2}, "other_saddles_or_held_points": {"about": "These are the structures' own B3LYP-D4 energies, with no thermal terms, above the reactants' complex. None is on the paths above.", "list": [{"between": ["the reactants' complex", "intermediate 2"], "is_a_saddle": true, "energy_kJ_per_mol": 72.6, "changing_bonds_ang": ["Si–O 1.95", "O–H 1.16", "O–H 1.27"]}, {"between": ["the products' complex", "an adduct"], "is_a_saddle": true, "energy_kJ_per_mol": 80.9, "changing_bonds_ang": ["Si–O 2.24"]}, {"between": ["intermediate 2", "an adduct"], "is_a_saddle": true, "energy_kJ_per_mol": 81.2, "changing_bonds_ang": ["O–H 1.27", "O–H 1.15"]}, {"between": ["the products' complex", "intermediate 1"], "is_a_saddle": true, "energy_kJ_per_mol": 88.1, "changing_bonds_ang": ["Si–O 2.35", "O–H 1.34", "O–H 1.10"]}]}, "starts_in_the_search": 9442, "series": ["Si(OH)₂ in a ring of O and SiH₂, in which what changes is the ring's size", "Si(OH)₂–O in the ring Si(OH)₂O(SiH₂O)₄ with each etchant"], "structures_ang": {"the separate cluster": ["O -0.365 1.023 1.931", "Si 0.872 1.494 0.974", "O 1.691 2.681 1.723", "O 1.939 0.295 0.734", "Si 2.271 -1.304 0.605", "O 0.891 -2.122 0.268", "Si -0.700 -2.386 0.527", "O -1.535 -1.003 0.171", "Si -2.364 -0.320 -1.086", "O -1.320 0.528 -2.017", "Si -0.085 1.610 -2.015", "O 0.297 1.988 -0.466", "H -1.011 0.399 1.554", "H 1.243 3.515 1.929", "H 3.207 -1.499 -0.515", "H 2.822 -1.783 1.888", "H -1.144 -3.466 -0.373", "H -0.935 -2.683 1.951", "H -3.366 0.586 -0.496", "H -2.961 -1.382 -1.917", "H -0.524 2.843 -2.692", "H 1.077 0.986 -2.677"], "the reactants' complex": ["O 1.768 0.662 0.557", "Si 1.620 -0.916 0.221", "O 1.896 -1.883 1.518", "O 2.677 -1.244 -0.967", "Si 3.108 -0.829 -2.497", "O 2.001 0.212 -3.107", "Si 1.325 1.701 -3.165", "O 0.084 1.768 -2.105", "Si -1.434 1.804 -1.519", "O -1.860 0.270 -1.070", "Si -1.201 -1.242 -1.181", "O 0.116 -1.326 -0.222", "O -0.012 1.800 2.265", "O -3.584 0.094 1.208", "O -0.484 -2.385 2.853", "O -1.674 -0.132 2.902", "H 1.140 1.092 1.187", "H 2.705 -1.768 2.040", "H 4.434 -0.181 -2.453", "H 3.106 -2.045 -3.330", "H 2.326 2.713 -2.771", "H 0.813 1.917 -4.532", "H -2.374 2.266 -2.559", "H -1.472 2.653 -0.314", "H -2.210 -2.188 -0.678", "H -0.811 -1.506 -2.579", "H 0.400 2.207 3.045", "H -4.172 -0.675 1.142", "H -0.493 2.521 1.822", "H -2.441 -0.102 2.219", "H -3.164 0.181 0.329", "H -0.338 -2.715 3.754", "H 0.413 -2.283 2.459", "H -1.188 -1.044 2.864", "H -1.023 0.602 2.667"], "saddle 1": ["O -0.777 1.693 -0.237", "Si -0.233 1.229 1.271", "O 0.108 2.371 2.407", "O 0.687 -0.123 1.275", "Si 0.915 -1.628 0.695", "O 0.465 -1.687 -0.896", "Si -0.877 -2.006 -1.806", "O -2.202 -1.464 -1.021", "Si -3.490 -1.767 -0.051", "O -3.043 -1.612 1.514", "Si -2.475 -0.540 2.626", "O -1.690 0.667 1.875", "O 0.499 1.807 -2.465", "O 1.597 2.181 0.445", "O 2.199 0.040 -2.374", "O 3.793 0.692 -0.278", "H -1.708 1.469 -0.400", "H -0.569 2.445 3.097", "H 2.352 -1.942 0.762", "H 0.086 -2.587 1.454", "H -0.984 -3.464 -2.012", "H -0.722 -1.264 -3.068", "H -3.946 -3.156 -0.253", "H -4.533 -0.776 -0.383", "H -1.572 -1.284 3.529", "H -3.625 0.030 3.358", "H 0.918 2.680 -2.561", "H 0.011 1.797 -1.567", "H 1.287 1.040 -2.433", "H 2.372 1.600 0.254", "H 1.915 2.840 1.081", "H 2.868 0.276 -1.682", "H 1.703 -0.709 -1.984", "H 4.597 1.216 -0.430", "H 4.076 -0.066 0.260"], "intermediate 1": ["O -1.233 1.126 1.158", "Si -0.621 1.557 -0.356", "O -0.702 3.127 -0.855", "O 0.983 1.635 0.190", "Si 2.334 2.520 0.025", "O 3.607 1.600 0.511", "Si 4.292 0.117 0.544", "O 3.187 -1.025 0.940", "Si 1.694 -1.604 1.237", "O 0.815 -1.649 -0.164", "Si 0.714 -0.837 -1.605", "O -0.400 0.350 -1.466", "O -2.778 -0.796 1.671", "O -1.853 -2.591 0.138", "O -2.538 1.395 -0.929", "O -3.350 -0.993 -1.632", "H -0.547 1.123 1.845", "H -1.518 3.411 -1.291", "H 2.547 2.907 -1.388", "H 2.305 3.710 0.901", "H 5.345 0.124 1.578", "H 4.832 -0.213 -0.790", "H 1.814 -2.994 1.713", "H 0.994 -0.746 2.211", "H 2.045 -0.295 -1.942", "H 0.230 -1.789 -2.618", "H -2.690 -1.014 2.617", "H -2.166 0.024 1.468", "H -2.412 -1.590 1.116", "H -2.013 -3.528 0.333", "H -0.881 -2.475 0.077", "H -2.844 0.468 -1.196", "H -3.213 1.758 -0.332", "H -2.823 -1.660 -1.142", "H -3.157 -1.153 -2.569"], "saddle 2": ["O 0.420 -1.287 1.103", "Si -1.161 -0.921 0.903", "O -2.313 -1.218 2.046", "O -1.678 -0.420 -0.577", "Si -1.521 -0.505 -2.199", "O 0.059 -0.362 -2.615", "Si 1.606 0.024 -2.265", "O 1.635 1.350 -1.273", "Si 0.858 2.807 -1.196", "O -0.662 2.564 -0.637", "Si -1.579 2.196 0.668", "O -0.978 0.839 1.441", "O 0.362 -3.690 -1.248", "O -1.366 -2.752 0.438", "O 0.654 1.384 3.135", "O 2.459 0.569 1.366", "H 1.105 -0.595 1.234", "H -2.579 -0.453 2.575", "H -2.002 -1.810 -2.694", "H -2.278 0.617 -2.782", "H 2.262 -1.073 -1.533", "H 2.291 0.349 -3.530", "H 0.752 3.385 -2.549", "H 1.620 3.651 -0.258", "H -1.465 3.282 1.660", "H -2.962 1.963 0.233", "H -0.228 1.068 2.319", "H 0.526 -4.641 -1.142", "H 1.223 -3.268 -1.090", "H -0.695 -3.150 -0.214", "H -2.254 -3.051 0.182", "H 1.486 1.160 2.635", "H 0.623 0.800 3.912", "H 3.364 0.245 1.488", "H 2.417 0.942 0.463"], "intermediate 2": ["O 1.232 0.291 -1.096", "Si 1.575 -0.443 0.326", "O 3.113 -0.496 0.906", "O 0.349 -1.073 1.203", "Si -1.040 -0.895 2.039", "O -2.307 -0.745 1.014", "Si -2.965 -0.676 -0.477", "O -2.137 0.412 -1.404", "Si -1.749 2.014 -1.427", "O -0.814 2.386 -0.133", "Si 0.704 2.666 0.395", "O 1.325 1.281 1.128", "O -0.249 -1.003 -3.014", "O 1.877 -2.121 -0.393", "O 1.740 1.301 3.619", "O -0.019 -3.292 -1.581", "H 0.865 -0.226 -1.849", "H 3.464 0.313 1.305", "H -0.988 0.319 2.877", "H -1.237 -2.113 2.848", "H -2.848 -1.980 -1.154", "H -4.364 -0.231 -0.335", "H -1.009 2.262 -2.677", "H -2.988 2.807 -1.322", "H 0.645 3.650 1.490", "H 1.585 3.081 -0.704", "H -1.053 -0.516 -2.751", "H 2.659 -2.224 -0.960", "H -0.181 -0.915 -3.978", "H -0.249 -2.557 -2.201", "H 1.088 -2.636 -0.834", "H 2.369 1.986 3.898", "H 0.925 1.480 4.118", "H 1.489 1.323 2.155", "H -0.807 -3.432 -1.032"], "saddle 3": ["O -0.526 -1.756 0.101", "Si 0.755 -1.100 0.918", "O 1.936 -2.027 1.585", "O 0.986 0.521 0.823", "Si 0.841 1.989 1.524", "O -0.578 2.671 1.074", "Si -1.665 2.963 -0.109", "O -1.640 1.729 -1.204", "Si -0.824 1.171 -2.521", "O 0.761 0.999 -2.165", "Si 2.126 0.214 -1.750", "O 1.765 -1.134 -0.812", "O 2.190 -3.441 -1.818", "O -2.353 -0.068 2.628", "O -3.020 -0.518 0.147", "O -0.184 -1.108 2.417", "H -0.390 -1.957 -0.837", "H 2.742 -2.158 1.066", "H 0.831 1.861 2.994", "H 1.959 2.822 1.043", "H -3.009 2.992 0.492", "H -1.318 4.225 -0.794", "H -0.938 2.157 -3.613", "H -1.412 -0.137 -2.864", "H 2.772 -0.333 -2.959", "H 3.008 1.122 -1.008", "H 2.830 -3.953 -1.296", "H 1.379 -3.978 -1.818", "H 1.942 -2.065 -1.215", "H -2.729 -0.135 1.689", "H -2.270 0.878 2.835", "H -2.204 -1.061 0.057", "H -2.832 0.261 -0.408", "H -1.242 -0.576 2.548", "H 0.312 -1.070 3.250"], "the products' complex": ["O -0.832 0.226 -4.046", "Si -0.939 -0.142 -2.460", "O -1.374 1.151 -1.541", "O 0.558 -0.596 -2.025", "Si 1.552 -1.790 -1.508", "O 1.153 -2.230 0.017", "Si 0.794 -1.962 1.584", "O 1.433 -0.511 2.060", "Si 2.863 0.295 1.837", "O 2.758 1.162 0.455", "Si 2.105 2.435 -0.349", "O 0.464 2.457 -0.162", "O -3.124 -1.753 0.268", "O -2.054 -1.306 -2.258", "O -0.646 1.472 2.154", "O -2.651 0.762 0.682", "H -1.619 0.543 -4.514", "H -0.645 1.706 -1.143", "H 2.927 -1.260 -1.522", "H 1.397 -2.979 -2.368", "H -0.664 -1.858 1.766", "H 1.388 -3.046 2.388", "H 3.956 -0.682 1.685", "H 3.040 1.194 2.991", "H 2.355 2.277 -1.791", "H 2.699 3.676 0.194", "H -4.061 -2.012 0.270", "H -2.416 -1.508 -1.364", "H -2.670 -2.407 0.826", "H -2.239 0.955 -0.229", "H -1.913 0.966 1.354", "H -0.005 0.765 2.374", "H -0.812 1.961 2.976", "H 0.073 2.271 0.728", "H -2.852 -0.233 0.672"]}, "run_times": ["search by a learned potential (OrbMol-v2) plus a model of solvation (35 atoms): 967 s on 32 vCPUs (AMD EPYC).", "convergence of saddles, with the descents to their ends, by B3LYP-D4 in C-PCM water, in PySCF, 7 runs (35 atoms): 1,294 to 1,860 s each on 16 vCPUs (AMD EPYC, Intel Xeon).", "relaxation of the lowest candidates by B3LYP-D4 in C-PCM water, in PySCF, 5 runs (25 to 35 atoms): 478 to 1,137 s each on 16 vCPUs (AMD EPYC, Intel Xeon).", "vibrations by B3LYP-D4 in C-PCM water, in PySCF, 15 runs (25 to 35 atoms): 623 to 1,087 s each on 32 vCPUs (AMD EPYC, Intel Xeon).", "search by a learned potential (OrbMol-v2) plus a model of solvation, 3 runs (13 to 25 atoms): 310 to 450 s each on 16 vCPUs (AMD EPYC, Intel Xeon).", "relaxation of the lowest candidates by B3LYP-D4 in C-PCM water, in PySCF (22 atoms): 421 s on 8 vCPUs (AMD EPYC).", "vibrations by B3LYP-D4 in C-PCM water, in PySCF (22 atoms): 723 s on 16 vCPUs (AMD EPYC).", "relaxation of the lowest candidates by B3LYP-D4 in C-PCM water, in PySCF, 2 runs (3 to 13 atoms): 17 to 107 s each on 4 vCPUs (AMD EPYC).", "vibrations by B3LYP-D4 in C-PCM water, in PySCF, 2 runs (3 to 13 atoms): 7 to 149 s each on 4 vCPUs (AMD EPYC, Intel Xeon).", "search by a learned potential (OrbMol-v2) plus a model of solvation (3 atoms): 10 s on 4 vCPUs (AMD EPYC).", "def2-TZVPD single points in PySCF, in four functionals in SMD water, and in ωB97M-V also in C-PCM and a vacuum, 8 runs (25 to 35 atoms): 679 to 2,274 s each on 8 vCPUs (AMD EPYC).", "def2-TZVPD single points in PySCF, in four functionals in SMD water, and in ωB97M-V also in C-PCM and a vacuum, 3 runs (3 to 22 atoms): 18 to 1,274 s each on 4 vCPUs (AMD EPYC)."]}